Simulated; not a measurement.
{"material": "amorphous SiO₂/largely crystalline HfO₂ with an oxide layer of 75% Ge and 25% In", "family": "dipole layers between amorphous silica and largely crystalline hafnia", "design": {"dopant": "In", "codopant": "Ge", "share": 75}, "added_cations_1e14_per_cm2": {"Ge": 5.44, "In": 1.81}, "method": "Learned potentials made this structure. NEP89 quenched the two films, and PET-MAD relaxed them, and then, with every mass set to 25 u, melted the middle of the stack at 5000 K, held it at 3200 K for 4.5 ps, cooled it to 1400 K in 9 ps and then to 100 K, and relaxed it. r²SCAN at 500 eV (PAW, Γ point, dipole correction) then relaxed it for up to 12 steps, towards 0.12 eV/Å. Atoms tagged 0 stayed where the potentials put them, and those tagged 2 moved as one body. The undoped stacks' and crystalline oxides' values were calculated beforehand in the DFT code, with the same PAW files. A threshold shift is the vacuum step of a blank, which is the same stack with a layer of HfO₂, less this stack's.", "check_against_measurements": "This method missed its check: for six elements, differences between mean shifts were 0.32 V off, where 0.25 was allowed and predicting no change gives 0.44. That supports a large change's direction, and not its size. The other quantities are unchecked. No measured shift was compared for Ge. No measured shift was compared for In.", "limits": "There is no silicon channel, gate metal or fixed charge, and the layer was put at the interface by hand. The potentials have no explicit long-range electrostatics. PET-MAD's energies favour large dipoles more than r²SCAN's do, so it probably exaggerates differences between layers. The slab's free faces can set its gap. The melt's height is fixed by an assumed volume for each oxide, which the added thickness mostly repeats.", "note": "This is one small glass. Its step scatters from glass to glass by 0.6 to 1.2 V, depending on the layer, so only the mean of many is a prediction. A state's shares are as the DFT code divides it among the atoms, and another division would give other shares.", "zero_of_the_shifts": "The blank only adds HfO₂ to HfO₂, which should shift nothing, yet its vacuum step lies 0.26 ± 0.05 V from that of the stack with no layer, for an unknown cause. So the zero of these shifts is unsure by about that much, and those from the blank were mostly more negative than the measured ones. This layer's mean shift is negative from the blank and positive from the stack with no layer, so the calculation doesn't show which way it moves a threshold.", "threshold_shift_of_all_cells_V": {"mean": -0.107, "standard_error": 0.071, "cells": 124, "mean_from_the_stack_with_no_layer": 0.168}, "r2SCAN": {"vacuum_step_hafnia_less_silica_eV": -0.972, "slab_gap_eV": 3.185, "highest_filled_state_shares": {"O": 0.96, "Si": 0.0, "Hf": 0.04, "Ge": 0.0, "In": 0.0}, "lowest_empty_state_shares": {"O": 0.51, "Si": 0.02, "Hf": 0.04, "Ge": 0.04, "In": 0.39}, "threshold_shift_V": -0.73, "largest_force_left_eV_per_angstrom": 0.085, "dopants": {"Ge": {"effective_coordination_number": 4.08, "oxygen_bond_angstrom": 1.778, "share_of_its_oxygens_on_Si": 0.26, "share_of_its_oxygens_on_Hf": 0.65}, "In": {"effective_coordination_number": 3.6, "oxygen_bond_angstrom": 2.045, "share_of_its_oxygens_on_Si": 0.25, "share_of_its_oxygens_on_Hf": 0.75}}, "Si_O_Si_bridges": 43, "oxygens_on_one_Si": 10, "O_O_bonds": 0}, "structure_from_the_learned_potentials": {"cell_angstrom": [10.5, 10.5, 29.0], "elements": "O O O O O Si Si Si Si O Si Si O O O O O O O O Si Si O O Si Si O O O O Si O O Si Si O O Si O O Si Si Si Si O Si O O O O O O Si Si O O O Si O O O O O Si O O O O O Si O O Hf O Hf Hf Hf Hf O O O O O O O O O O O Hf O O O O O O O O O O O O O O Hf Hf Hf O O O O O Hf Hf Hf O O O O O Hf Hf Hf Hf Hf Hf O Hf O Hf Hf O O O O O Hf Hf O O Hf O O O O O Ge O O O Ge Ge O O O Ge O O O O O Ge O In Ge In O", "tags": "01101001111001001110010101100011110000111111101110000111000000000011100122111121112121122122212112121221121221212121121212212222112211112122211211111111111111111111111", "positions_angstrom": [[1.5, 6.109, 8.561], [8.248, 1.163, 11.945], [0.897, 10.208, 11.147], [9.453, 1.032, 5.234], [8.99, 9.144, 11.627], [4.208, 8.184, 6.239], [9.647, 2.476, 6.029], [8.659, 2.881, 14.543], [10.096, 9.479, 10.497], [3.66, 9.191, 10.322], [8.187, 4.734, 9.428], [3.072, 6.487, 8.428], [7.533, 4.379, 7.93], [8.928, 3.434, 13.02], [8.498, 3.562, 5.616], [2.8, 2.696, 7.553], [2.055, 1.579, 9.71], [0.154, 2.264, 11.439], [7.4, 6.743, 12.79], [9.347, 2.106, 7.592], [7.524, 4.675, 6.344], [9.044, 2.558, 11.64], [7.769, 8.031, 7.673], [2.627, 1.506, 12.172], [6.704, 9.218, 7.703], [0.055, 6.738, 8.873], [7.494, 1.743, 14.596], [3.265, 4.152, 5.469], [8.193, 6.123, 5.96], [9.105, 8.671, 5.433], [1.4, 1.252, 11.139], [4.25, 0.248, 13.709], [9.383, 0.208, 9.654], [10.286, 0.48, 15.158], [9.963, 10.041, 5.746], [0.976, 9.902, 5.226], [5.645, 8.907, 6.518], [2.952, 1.328, 8.418], [2.952, 2.596, 15.257], [2.938, 8.828, 15.122], [6.456, 6.274, 11.526], [3.907, 7.748, 11.015], [8.534, 10.256, 12.729], [4.241, 1.226, 12.435], [9.619, 5.498, 9.322], [2.338, 2.895, 5.997], [9.827, 10.446, 13.68], [3.551, 6.598, 9.963], [7.256, 5.838, 10.193], [3.351, 7.867, 7.592], [0.69, 3.065, 5.864], [9.98, 10.101, 7.368], [4.397, 5.188, 6.107], [4.851, 10.206, 9.856], [5.988, 9.273, 9.18], [5.549, 4.704, 14.66], [5.934, 4.643, 5.904], [2.359, 10.478, 5.841], [3.961, 5.355, 7.675], [3.424, 9.337, 5.419], [2.252, 0.192, 7.473], [2.692, 1.472, 5.246], [4.458, 0.77, 8.682], [8.807, 7.499, 6.566], [10.143, 7.243, 7.429], [4.354, 6.725, 5.492], [0.024, 8.058, 9.835], [8.423, 3.395, 10.368], [5.092, 0.588, 11.195], [9.003, 0.622, 8.149], [7.481, 0.161, 7.72], [5.484, 7.584, 11.375], [3.943, 4.981, 23.345], [5.093, 3.23, 23.77], [5.694, 10.205, 18.28], [3.572, 3.216, 17.102], [4.025, 7.785, 16.809], [8.33, 1.624, 19.575], [10.343, 3.24, 23.774], [4.935, 9.546, 16.449], [9.26, 10.115, 16.129], [2.652, 4.98, 17.431], [2.651, 3.238, 23.721], [10.0, 7.415, 16.758], [5.414, 4.982, 21.956], [6.685, 3.439, 20.079], [7.586, 5.221, 18.02], [5.413, 8.483, 21.954], [10.34, 10.239, 23.769], [1.029, 6.149, 16.704], [7.898, 10.237, 23.719], [7.94, 8.487, 21.762], [5.414, 1.485, 21.951], [4.006, 6.203, 19.647], [2.649, 10.235, 23.716], [1.342, 0.318, 15.465], [1.469, 6.757, 20.163], [2.693, 1.49, 21.761], [9.326, 3.469, 19.901], [2.691, 8.489, 21.757], [6.771, 9.944, 20.084], [5.09, 10.234, 23.766], [5.088, 6.732, 23.769], [2.206, 7.703, 17.72], [6.731, 5.409, 16.143], [1.279, 10.24, 22.243], [2.755, 1.478, 19.682], [7.942, 4.986, 21.764], [10.339, 6.736, 23.77], [2.838, 6.389, 15.293], [7.897, 6.74, 23.72], [3.92, 3.549, 19.247], [6.532, 3.234, 22.244], [5.611, 4.949, 19.121], [1.282, 3.24, 22.246], [1.428, 3.202, 20.134], [6.702, 6.366, 20.15], [7.943, 1.489, 21.763], [1.891, 10.161, 19.96], [7.9, 3.237, 23.721], [2.712, 8.292, 19.645], [3.941, 8.483, 23.342], [9.192, 8.487, 23.347], [2.436, 5.058, 19.55], [6.528, 6.734, 22.245], [9.195, 4.986, 23.348], [2.647, 6.739, 23.712], [3.946, 1.483, 23.345], [9.171, 7.339, 19.712], [8.53, 5.452, 19.745], [6.53, 10.235, 22.244], [0.163, 8.489, 21.957], [5.158, 7.538, 14.373], [4.469, 0.763, 19.343], [10.034, 2.127, 15.069], [5.597, 3.869, 17.17], [9.195, 1.489, 23.348], [3.37, 0.33, 15.426], [0.165, 1.492, 21.958], [2.692, 4.984, 21.759], [1.277, 6.738, 22.241], [4.625, 1.42, 16.721], [4.431, 8.611, 18.722], [0.163, 4.988, 21.955], [0.409, 5.013, 15.252], [9.77, 1.853, 18.099], [8.705, 8.529, 16.627], [7.644, 8.83, 18.001], [5.0, 2.575, 12.837], [7.102, 1.214, 18.031], [4.739, 4.248, 13.19], [8.313, 8.885, 19.841], [0.325, 4.919, 18.339], [1.959, 2.236, 17.943], [8.129, 4.013, 15.577], [0.213, 3.154, 18.7], [2.992, 7.649, 12.369], [3.065, 4.689, 12.988], [5.555, 5.001, 11.86], [9.289, 10.337, 19.882], [7.592, 7.517, 15.487], [3.37, 7.522, 14.049], [7.243, 9.584, 13.495], [6.568, 2.187, 16.31], [6.814, 7.958, 13.915], [1.744, 3.923, 14.303], [5.357, 6.398, 17.223]]}, "structure_after_r2SCAN": {"cell_angstrom": [10.5, 10.5, 29.0], "elements": "O O O O O Si Si Si Si O Si Si O O O O O O O O Si Si O O Si Si O O O O Si O O Si Si O O Si O O Si Si Si Si O Si O O O O O O Si Si O O O Si O O O O O Si O O O O O Si O O Hf O Hf Hf Hf Hf O O O O O O O O O O O Hf O O O O O O O O O O O O O O Hf Hf Hf O O O O O Hf Hf Hf O O O O O Hf Hf Hf Hf Hf Hf O Hf O Hf Hf O O O O O Hf Hf O O Hf O O O O O Ge O O O Ge Ge O O O Ge O O O O O Ge O In Ge In O", "tags": "01101001111001001110010101100011110000111111101110000111000000000011100122111121112121122122212112121221121221212121121212212222112211112122211211111111111111111111111", "positions_angstrom": [[1.5, 6.109, 8.561], [8.284, 1.148, 11.962], [0.908, 10.192, 11.136], [9.453, 1.032, 5.234], [9.001, 9.136, 11.631], [4.208, 8.184, 6.239], [9.647, 2.476, 6.029], [8.679, 2.848, 14.574], [10.098, 9.472, 10.498], [3.676, 9.177, 10.322], [8.206, 4.714, 9.431], [3.072, 6.487, 8.428], [7.533, 4.379, 7.93], [8.959, 3.412, 13.051], [8.498, 3.562, 5.616], [2.8, 2.696, 7.553], [2.06, 1.57, 9.713], [0.193, 2.25, 11.481], [7.418, 6.719, 12.779], [9.347, 2.106, 7.592], [7.524, 4.675, 6.344], [9.077, 2.546, 11.669], [7.769, 8.031, 7.673], [2.665, 1.455, 12.172], [6.704, 9.218, 7.703], [0.054, 6.733, 8.872], [7.518, 1.708, 14.609], [3.265, 4.152, 5.469], [8.193, 6.123, 5.96], [9.105, 8.671, 5.433], [1.425, 1.23, 11.148], [4.292, 0.201, 13.7], [9.385, 0.203, 9.651], [10.297, 0.431, 15.184], [9.963, 10.041, 5.746], [0.976, 9.902, 5.226], [5.645, 8.907, 6.518], [2.952, 1.328, 8.418], [2.983, 2.538, 15.235], [2.918, 8.79, 15.079], [6.472, 6.244, 11.524], [3.93, 7.729, 11.009], [8.55, 10.236, 12.748], [4.284, 1.189, 12.438], [9.63, 5.482, 9.307], [2.338, 2.895, 5.997], [9.844, 10.4, 13.699], [3.568, 6.588, 9.951], [7.274, 5.81, 10.192], [3.351, 7.867, 7.592], [0.69, 3.065, 5.864], [9.98, 10.101, 7.368], [4.397, 5.188, 6.107], [4.858, 10.197, 9.851], [5.987, 9.261, 9.17], [5.608, 4.67, 14.631], [5.934, 4.643, 5.904], [2.359, 10.478, 5.841], [3.961, 5.355, 7.675], [3.424, 9.337, 5.419], [2.252, 0.192, 7.473], [2.692, 1.472, 5.246], [4.458, 0.77, 8.682], [8.807, 7.499, 6.566], [10.143, 7.243, 7.429], [4.354, 6.725, 5.492], [0.018, 8.049, 9.834], [8.468, 3.382, 10.382], [5.127, 0.564, 11.187], [9.003, 0.622, 8.149], [7.481, 0.161, 7.72], [5.507, 7.559, 11.355], [3.855, 4.933, 23.327], [5.005, 3.182, 23.752], [5.606, 10.187, 18.251], [3.535, 3.149, 17.106], [3.976, 7.722, 16.801], [8.261, 1.585, 19.571], [10.255, 3.191, 23.756], [4.899, 9.477, 16.421], [9.274, 10.058, 16.145], [2.6, 4.899, 17.395], [2.563, 3.189, 23.703], [9.961, 7.342, 16.711], [5.326, 4.933, 21.938], [6.628, 3.397, 20.055], [7.546, 5.166, 18.019], [5.324, 8.434, 21.936], [10.252, 10.19, 23.751], [0.99, 6.069, 16.656], [7.81, 10.189, 23.701], [7.852, 8.438, 21.744], [5.326, 1.436, 21.933], [3.927, 6.169, 19.608], [2.56, 10.186, 23.698], [1.354, 0.278, 15.49], [1.385, 6.694, 20.146], [2.604, 1.441, 21.743], [9.267, 3.43, 19.893], [2.602, 8.44, 21.739], [6.664, 9.881, 20.058], [5.002, 10.185, 23.748], [5.0, 6.683, 23.751], [2.139, 7.609, 17.697], [6.727, 5.385, 16.148], [1.19, 10.191, 22.225], [2.657, 1.403, 19.668], [7.853, 4.937, 21.746], [10.251, 6.687, 23.752], [2.854, 6.354, 15.291], [7.808, 6.692, 23.702], [3.861, 3.516, 19.236], [6.444, 3.185, 22.226], [5.545, 4.905, 19.107], [1.194, 3.192, 22.228], [1.354, 3.154, 20.111], [6.632, 6.308, 20.134], [7.855, 1.44, 21.745], [1.793, 10.104, 19.945], [7.812, 3.189, 23.703], [2.61, 8.236, 19.611], [3.853, 8.434, 23.324], [9.103, 8.438, 23.329], [2.37, 5.009, 19.531], [6.44, 6.685, 22.227], [9.106, 4.937, 23.33], [2.559, 6.69, 23.694], [3.858, 1.435, 23.327], [9.088, 7.298, 19.7], [8.465, 5.401, 19.746], [6.441, 10.186, 22.226], [0.075, 8.44, 21.939], [5.159, 7.499, 14.329], [4.381, 0.736, 19.324], [10.056, 2.08, 15.075], [5.549, 3.838, 17.148], [9.107, 1.44, 23.33], [3.385, 0.274, 15.409], [0.076, 1.444, 21.94], [2.604, 4.935, 21.741], [1.189, 6.689, 22.223], [4.624, 1.352, 16.737], [4.322, 8.596, 18.688], [0.074, 4.939, 21.937], [0.427, 4.945, 15.176], [9.708, 1.803, 18.089], [8.685, 8.482, 16.626], [7.592, 8.791, 17.973], [5.045, 2.535, 12.83], [7.045, 1.178, 18.031], [4.771, 4.208, 13.184], [8.219, 8.838, 19.821], [0.272, 4.868, 18.297], [1.917, 2.166, 17.922], [8.141, 3.969, 15.616], [0.139, 3.113, 18.691], [3.013, 7.6, 12.352], [3.094, 4.629, 12.993], [5.569, 4.972, 11.845], [9.191, 10.292, 19.882], [7.569, 7.48, 15.479], [3.374, 7.477, 14.035], [7.253, 9.555, 13.495], [6.554, 2.172, 16.307], [6.814, 7.926, 13.903], [1.743, 3.816, 14.249], [5.334, 6.365, 17.209]]}, "run_times": ["melt and quench of 2 cells with the learned potential PET-MAD, 64 runs (167 atoms): 2,345 to 8,513 s each on 4 vCPUs (AMD EPYC, Intel Xeon).", "r²SCAN relaxation, 126 runs (167 atoms): 116 to 744 s each on 16 vCPUs (AMD EPYC, Intel Xeon).", "HSE06 single point, 4 runs (167 atoms): 436 to 985 s each on 16 vCPUs (AMD EPYC, Intel Xeon).", "r²SCAN relaxation (167 atoms): 988 s on 16 vCPUs (Intel Xeon)."]}